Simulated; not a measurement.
{"material": "amorphous SiO₂/largely crystalline HfO₂ with an oxide layer of 50% Dy and 50% La, at 3.6×10¹⁴ cations/cm²", "family": "thinner and thicker dipole layers between amorphous silica and largely crystalline hafnia", "design": {"dopant": "La", "codopant": "Dy", "share": 50, "cations": 4}, "added_cations_1e14_per_cm2": {"Dy": 1.81, "La": 1.81}, "method": "Learned potentials made this structure. NEP89 quenched the two films, and PET-MAD relaxed them, and then, with every mass set to 25 u, melted the middle of the stack at 5000 K, held it at 3200 K for 4.5 ps, cooled it to 1400 K in 9 ps and then to 100 K, and relaxed it. r²SCAN in our DFT code at 500 eV (PAW, Γ point, dipole correction) then relaxed it for up to 12 steps, towards 0.12 eV/Å. Atoms tagged 0 stayed where the potentials put them, and those tagged 2 moved as one body. The undoped stacks' and crystalline oxides' values were calculated beforehand in our DFT code, with the same PAW files. A threshold shift is the vacuum step of a blank, which is the same stack with a layer of HfO₂, less this stack's. The learned potential is poor for open 4f shells, so it melted Y in place of Dy, and only the DFT relaxation tells the two apart. There Dy is trivalent, with its 4f electrons held in the core, so their levels are left out of the gap. The blank's layer has as many cations as this one. What HSE06 adds to the blank is taken from a blank with eight. No cell was tested for whether bonds still join the silica to the hafnia.", "check_against_measurements": "At this dose the method failed its check. With La, Al and Y, mean shifts from the blank were 0.165 V off, where predicting no shift gives 0.166, though the three came out in the measured order. From the stack with no layer, which wasn't the check's zero, they were 0.05 V off. The measured values were interpolated or scaled from other doses, and the other elements and quantities are unchecked at this one. Measured with Dy alone, in other stacks: about −0.25 V from a 1 nm cap, of which an unknown share reached the interface (Van Elshocht et al., Journal of Vacuum Science and Technology B 27, 209, 2009). Measured with La alone, in other stacks: −55 mV for each 10¹⁴/cm² (Suarez-Segovia et al., IEEE Electron Device Letters), and −0.35 V from a cap of unknown dose (Sato et al., VLSI Symposium 2008).", "limits": "There is no silicon channel, gate metal or fixed charge, and the layer was put at the interface by hand. The potentials have no explicit long-range electrostatics. PET-MAD's energies favour large dipoles more than r²SCAN's do, so it probably exaggerates differences between layers. The slab's free faces can set its gap. The melt's height is fixed by an assumed volume for each oxide, which the added thickness mostly repeats.", "note": "This is one small glass. Its step scatters from glass to glass by 0.6 to 1.2 V, depending on the layer, so only the mean of many is a prediction. A state's shares are as our DFT code divides it among the atoms, and another division would give other shares.", "caution": "Some of these results are doubtful; see the notes after them.", "zero_of_the_shifts": "The blank only adds HfO₂ to HfO₂, which should shift nothing, yet its vacuum step lies 0.21 ± 0.05 V from that of the stack with no layer, for an unknown cause. So the zero of these shifts is unsure by about that much, and those from the blank were mostly more negative than the measured ones.", "threshold_shift_of_all_cells_V": {"mean": -0.312, "standard_error": 0.072, "cells": 128, "mean_from_the_stack_with_no_layer": -0.099}, "r2SCAN": {"vacuum_step_hafnia_less_silica_eV": -1.823, "slab_gap_eV": 4.072, "highest_filled_state_shares": {"Si": 0.01, "O": 0.94, "Hf": 0.05, "Dy": 0.0, "La": 0.01}, "lowest_empty_state_shares": {"Si": 0.0, "O": 0.38, "Hf": 0.61, "Dy": 0.0, "La": 0.0}, "threshold_shift_V": -0.393, "largest_force_left_eV_per_angstrom": 0.081, "dopants": {"Dy": {"effective_coordination_number": 4.78, "oxygen_bond_angstrom": 2.23, "share_of_its_oxygens_on_Si": 0.67, "share_of_its_oxygens_on_Hf": 0.67}, "La": {"effective_coordination_number": 3.89, "oxygen_bond_angstrom": 2.31, "share_of_its_oxygens_on_Si": 0.75, "share_of_its_oxygens_on_Hf": 0.5}}, "Si_O_Si_bridges": 39, "oxygens_on_one_Si": 18, "O_O_bonds": 0}, "structure_from_the_learned_potentials": {"cell_angstrom": [10.5, 10.5, 28.0], "elements": "Si O Si Si Si O O Si O O Si O O O O O Si O Si O O O O Si O Si Si O O O O Si O O O Si Si Si O O O Si Si Si Si O Si O O O O O O Si O O Si O O O O O O O O O Si O O Si O O Hf Hf O O O O Hf O Hf O O O O O O O Hf O O O O Hf Hf O O O Hf Hf O O Hf Hf O O O Hf O O O O O O O Hf Hf O Hf O O O O O O O O Hf O Hf O Hf Hf O O Hf O Hf O Hf O Hf Hf O O O O O Dy La Dy La O O", "tags": "0001010000011000011101010110001101000011101101101010110000110100111010112122212111221112112122221221222122112211222122111122111212112112212211111111111111", "positions_angstrom": [[4.517, 4.554, 6.202], [3.075, 4.313, 6.896], [4.161, 9.939, 6.219], [0.118, 0.416, 14.364], [8.043, 7.101, 6.285], [4.222, 0.661, 10.28], [4.951, 3.144, 5.546], [3.866, 0.668, 8.7], [1.1, 3.578, 8.562], [8.564, 9.489, 8.651], [5.426, 1.963, 6.563], [10.438, 10.257, 10.296], [1.884, 1.176, 11.537], [9.339, 2.092, 8.29], [1.422, 2.11, 6.455], [8.844, 5.83, 5.688], [1.598, 0.598, 7.036], [7.353, 10.121, 13.877], [3.505, 1.157, 11.661], [7.788, 10.468, 10.937], [9.036, 8.365, 6.347], [5.665, 7.673, 11.785], [6.899, 2.22, 7.128], [8.777, 2.721, 15.518], [2.257, 0.732, 8.514], [4.865, 6.508, 11.055], [8.915, 9.613, 10.228], [7.51, 6.721, 7.782], [4.508, 1.939, 7.917], [8.569, 0.456, 6.394], [0.759, 6.896, 12.036], [9.62, 6.989, 11.94], [5.689, 4.797, 7.309], [3.267, 4.415, 13.82], [2.621, 10.382, 6.0], [6.006, 6.187, 8.081], [9.541, 4.578, 6.404], [8.461, 1.982, 6.909], [3.257, 6.91, 11.075], [5.532, 6.143, 9.622], [9.093, 8.143, 10.95], [9.264, 9.726, 7.183], [4.443, 3.928, 12.824], [2.221, 7.596, 12.125], [1.624, 3.633, 7.009], [5.001, 5.126, 11.924], [0.86, 10.407, 11.592], [5.227, 0.574, 5.748], [3.418, 0.177, 16.115], [0.638, 4.596, 6.145], [10.421, 4.195, 13.172], [5.017, 7.252, 7.36], [9.057, 7.233, 13.465], [7.216, 7.588, 17.43], [9.304, 4.631, 8.038], [4.519, 5.859, 5.211], [5.155, 7.275, 5.734], [0.322, 10.137, 7.228], [7.364, 1.94, 15.331], [2.897, 7.651, 13.643], [6.736, 7.377, 5.35], [8.292, 4.259, 15.102], [4.384, 8.617, 5.313], [4.37, 9.854, 7.859], [8.973, 5.585, 11.484], [9.954, 3.446, 10.515], [9.373, 4.046, 11.928], [8.979, 3.137, 5.887], [3.749, 0.441, 18.713], [10.008, 3.449, 8.922], [4.142, 0.308, 12.898], [5.309, 5.818, 15.144], [3.712, 2.916, 21.269], [1.86, 7.253, 17.939], [8.956, 1.506, 20.783], [3.714, 1.544, 22.743], [1.965, 4.034, 20.966], [5.255, 9.253, 15.209], [0.214, 2.92, 21.264], [7.207, 2.479, 19.114], [1.955, 3.871, 18.252], [5.838, 0.312, 17.385], [5.461, 1.506, 20.783], [3.71, 6.804, 22.714], [3.969, 2.704, 11.862], [1.761, 3.046, 16.567], [0.222, 8.028, 19.174], [1.968, 9.291, 20.955], [7.081, 10.408, 15.839], [0.672, 5.497, 18.575], [7.213, 4.365, 22.787], [9.302, 2.957, 17.0], [3.709, 4.362, 22.789], [0.216, 8.174, 21.235], [5.461, 5.512, 22.352], [8.961, 4.031, 20.972], [10.482, 0.25, 18.832], [3.719, 9.6, 22.773], [8.966, 0.25, 22.36], [3.334, 9.769, 14.482], [5.461, 4.032, 20.977], [0.215, 4.364, 22.782], [7.216, 8.171, 21.239], [5.289, 1.958, 18.509], [0.212, 6.804, 22.707], [5.458, 6.759, 20.761], [2.913, 5.589, 17.306], [9.89, 9.309, 17.392], [5.47, 9.289, 20.958], [1.965, 6.764, 20.756], [1.332, 5.482, 15.121], [3.092, 7.918, 16.221], [7.21, 1.546, 22.744], [0.217, 9.602, 22.773], [0.215, 1.545, 22.734], [1.953, 10.313, 19.116], [3.717, 8.172, 21.236], [7.21, 6.804, 22.715], [3.227, 6.124, 15.286], [3.225, 8.416, 18.984], [7.824, 6.045, 17.424], [8.128, 3.124, 12.32], [8.957, 6.761, 20.757], [7.22, 9.601, 22.778], [5.691, 7.874, 17.704], [1.453, 9.332, 17.437], [0.292, 2.892, 19.173], [1.964, 5.512, 22.345], [10.114, 9.854, 15.428], [7.21, 2.918, 21.27], [5.393, 3.221, 16.965], [9.12, 1.799, 18.629], [8.962, 5.512, 22.348], [1.704, 0.733, 14.306], [10.292, 7.25, 16.89], [5.468, 0.25, 22.362], [1.969, 1.508, 20.781], [9.434, 6.421, 18.705], [8.965, 9.289, 20.956], [1.968, 0.25, 22.359], [7.756, 8.399, 16.096], [4.332, 9.362, 17.343], [6.219, 4.085, 15.47], [3.634, 3.054, 19.127], [1.921, 9.178, 11.823], [5.59, 3.275, 13.77], [8.487, 0.322, 17.305], [8.21, 8.214, 18.598], [1.486, 3.238, 14.461], [6.872, 1.321, 12.412], [9.807, 5.984, 15.062], [6.691, 7.919, 13.69], [9.941, 1.929, 14.661], [10.282, 0.011, 12.82]]}, "structure_after_r2SCAN": {"cell_angstrom": [10.5, 10.5, 28.0], "elements": "Si O Si Si Si O O Si O O Si O O O O O Si O Si O O O O Si O Si Si O O O O Si O O O Si Si Si O O O Si Si Si Si O Si O O O O O O Si O O Si O O O O O O O O O Si O O Si O O Hf Hf O O O O Hf O Hf O O O O O O O Hf O O O O Hf Hf O O O Hf Hf O O Hf Hf O O O Hf O O O O O O O Hf Hf O Hf O O O O O O O O Hf O Hf O Hf Hf O O Hf O Hf O Hf O Hf Hf O O O O O Dy La Dy La O O", "tags": "0001010000011000011101010110001101000011101101101010110000110100111010112122212111221112112122221221222122112211222122111122111212112112212211111111111111", "positions_angstrom": [[4.517, 4.554, 6.202], [3.075, 4.313, 6.896], [4.161, 9.939, 6.219], [0.111, 0.496, 14.273], [8.043, 7.101, 6.285], [4.23, 0.709, 10.276], [4.951, 3.144, 5.546], [3.866, 0.668, 8.7], [1.1, 3.578, 8.562], [8.564, 9.489, 8.651], [5.426, 1.963, 6.563], [10.488, 10.261, 10.224], [1.872, 1.278, 11.459], [9.339, 2.092, 8.29], [1.422, 2.11, 6.455], [8.844, 5.83, 5.688], [1.598, 0.598, 7.036], [7.297, 10.2, 13.759], [3.488, 1.294, 11.61], [7.861, 10.646, 10.864], [9.036, 8.365, 6.347], [5.58, 7.838, 11.689], [6.899, 2.22, 7.128], [8.73, 2.794, 15.39], [2.257, 0.732, 8.514], [4.829, 6.614, 11.002], [8.938, 9.693, 10.206], [7.51, 6.721, 7.782], [4.508, 1.939, 7.917], [8.569, 0.456, 6.394], [0.735, 7.018, 11.978], [9.6, 7.059, 11.892], [5.689, 4.797, 7.309], [3.209, 4.508, 13.728], [2.621, 10.382, 6.0], [6.006, 6.187, 8.081], [9.541, 4.578, 6.404], [8.461, 1.982, 6.909], [3.21, 6.97, 10.988], [5.526, 6.161, 9.614], [9.022, 8.246, 10.977], [9.264, 9.726, 7.183], [4.404, 4.041, 12.75], [2.213, 7.677, 12.063], [1.624, 3.633, 7.009], [5.002, 5.281, 11.94], [0.887, 10.478, 11.523], [5.227, 0.574, 5.748], [3.377, 0.244, 16.043], [0.638, 4.596, 6.145], [10.368, 4.301, 13.136], [5.017, 7.252, 7.36], [9.016, 7.239, 13.415], [7.19, 7.665, 17.282], [9.304, 4.631, 8.038], [4.519, 5.859, 5.211], [5.155, 7.275, 5.734], [0.322, 10.137, 7.228], [7.316, 2.015, 15.212], [2.883, 7.704, 13.577], [6.736, 7.377, 5.35], [8.246, 4.331, 14.99], [4.384, 8.617, 5.313], [4.37, 9.854, 7.859], [8.998, 5.663, 11.358], [9.946, 3.452, 10.514], [9.34, 4.134, 11.879], [8.979, 3.137, 5.887], [3.724, 0.513, 18.63], [10.008, 3.449, 8.922], [4.127, 0.504, 12.876], [5.269, 5.881, 15.058], [3.663, 3.0, 21.147], [1.826, 7.332, 17.854], [8.906, 1.59, 20.662], [3.665, 1.628, 22.622], [1.916, 4.118, 20.845], [5.216, 9.341, 15.094], [0.164, 3.004, 21.143], [7.166, 2.558, 18.999], [1.92, 3.957, 18.148], [5.809, 0.381, 17.288], [5.412, 1.59, 20.661], [3.661, 6.888, 22.592], [3.935, 2.858, 11.727], [1.719, 3.106, 16.483], [0.167, 8.096, 19.065], [1.918, 9.375, 20.833], [7.028, 10.492, 15.718], [0.622, 5.574, 18.469], [7.164, 4.449, 22.666], [9.252, 3.037, 16.875], [3.66, 4.446, 22.668], [0.167, 8.258, 21.114], [5.412, 5.596, 22.231], [8.912, 4.115, 20.851], [10.421, 0.322, 18.741], [3.67, 9.684, 22.652], [8.916, 0.334, 22.239], [3.311, 9.87, 14.394], [5.412, 4.116, 20.855], [0.166, 4.448, 22.66], [7.166, 8.255, 21.118], [5.246, 2.028, 18.392], [0.163, 6.888, 22.585], [5.409, 6.843, 20.639], [2.891, 5.664, 17.239], [9.865, 9.395, 17.282], [5.421, 9.373, 20.836], [1.916, 6.848, 20.635], [1.305, 5.535, 15.079], [3.047, 7.99, 16.144], [7.161, 1.63, 22.623], [0.168, 9.686, 22.652], [0.166, 1.629, 22.612], [1.911, 10.424, 19.004], [3.668, 8.256, 21.115], [7.161, 6.888, 22.594], [3.199, 6.2, 15.216], [3.19, 8.5, 18.891], [7.819, 6.131, 17.245], [8.054, 3.275, 12.273], [8.908, 6.845, 20.636], [7.17, 9.685, 22.657], [5.662, 7.928, 17.555], [1.419, 9.414, 17.354], [0.247, 2.967, 19.054], [1.915, 5.596, 22.224], [10.131, 9.915, 15.324], [7.161, 3.002, 21.148], [5.346, 3.277, 16.845], [9.076, 1.876, 18.499], [8.913, 5.596, 22.226], [1.69, 0.842, 14.223], [10.273, 7.335, 16.79], [5.419, 0.334, 22.24], [1.92, 1.592, 20.66], [9.394, 6.502, 18.584], [8.916, 9.373, 20.834], [1.919, 0.334, 22.237], [7.729, 8.499, 15.967], [4.301, 9.43, 17.253], [6.188, 4.155, 15.374], [3.591, 3.13, 19.014], [1.976, 9.279, 11.794], [5.526, 3.347, 13.69], [8.465, 0.414, 17.156], [8.164, 8.288, 18.465], [1.45, 3.328, 14.378], [6.83, 1.43, 12.304], [9.766, 6.022, 15.021], [6.669, 7.985, 13.58], [9.9, 1.992, 14.553], [10.295, 0.072, 12.732]]}, "notes_on_the_results": {"known_limit": "Where our DFT code holds a lanthanide's 4f shell in the core, it uses pslibrary's PAW files with an added f projector. That projector was set by agreement with VASP, so a repeat in VASP isn't wholly independent. "}, "run_times": ["melt and quench of 2 cells with the learned potential PET-MAD, 64 runs (154 atoms): 1,974 to 5,751 s each on 4 vCPUs (AMD EPYC, Intel Xeon).", "r²SCAN relaxation in our DFT code, 128 runs (154 atoms): 101 to 719 s each on 16 vCPUs (AMD EPYC, Intel Xeon).", "HSE06 single point in our DFT code, 4 runs (154 atoms): 476 to 935 s each on 16 vCPUs (AMD EPYC, Intel Xeon)."]}